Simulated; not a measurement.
{"formula": "YPt4Ga6", "space_group": "P-6m2", "property": "plasma frequency and Fermi velocity", "method": {"name": "r²SCAN", "program": "The DFT code and BoltzTraP2 26.3.1", "known_error": "In our tests on 28 metals, its plasma frequencies missed the measured ones by 13% in the median and were mostly too high, most of all in the magnets Fe and FeSn, at 1.7 and 2.6 times the measured."}, "notes": ["BoltzTraP2 interpolated the bands from 108 irreducible k-points. The sums over the Fermi surface are at 300 K, without spin–orbit coupling. The plasma frequency is Drude's, unscreened. All electrons are taken to have one mean free path λ, which isn't calculated. Correlations that make electrons heavier are left out."], "structure": {"cell": {"a": 7.423, "c": 3.89}, "sites": [["Y", "1a", 0, 0, 0], ["Pt", "1c", "1/3", "2/3", 0], ["Pt", "3k", 0.8005, 0.1995, 0.5], ["Ga", "3j", 0.5309, 0.4691, 0], ["Ga", "3k", 0.1943, 0.8057, 0.5]], "relaxed_in": "r²SCAN", "starting_structure": "a calculated one from the Alexandria database"}, "values": {"plasma_frequency_eV": 5.0, "rms_fermi_velocity_1e5_m_per_s": 6.76, "resistivity_times_mean_free_path_1e-16_ohm_m2": 14.5, "lowest_plasma_frequency_eV": 4.44, "highest_plasma_frequency_eV": 5.96, "resistivity_times_mean_free_path_along_best_axis_1e-16_ohm_m2": 10.8, "resistivity_times_mean_free_path_along_worst_axis_1e-16_ohm_m2": 17.3}, "ground_state": {"method": "r²SCAN", "program": "dft", "energy_above_hull_meV_per_atom": 14, "magnetic_order": "none"}, "notes_on_the_results": {"notes": ["The plasma frequency is 4.44 eV in the ab plane and 5.96 along c, with a root mean square of 5.00. On their own k-mesh, these sums have 0.35 states per eV and atom at the Fermi level.", "The resistivity times λ is 17.3 × 10⁻¹⁶ Ω m² in the ab plane and 10.8 along c, with a harmonic mean of 14.5."]}, "run_times": {"this_property": ["r²SCAN single point with band energies (11 atoms, 270 k-points, bands at 56 k-points): 25 s on 4 vCPUs (AMD EPYC).", "r²SCAN single point with band energies, 2 runs (11 atoms, 270 k-points): 13 s (bands at 108 k-points) and 32 s (bands at 320 k-points) on 16 vCPUs (AMD EPYC).", "BoltzTraP2, band interpolation and Boltzmann transport, 2 runs (11 atoms, 6 bands): 10 s (108 irreducible k-points) and 11 s (56 irreducible k-points) on 4 vCPUs (Intel Xeon).", "Together these used 15 vCPU-minutes."]}}